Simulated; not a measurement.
{"formula": "CaIn4Bi2", "space_group": "P2_1/c", "property": "orbital make-up of the electronic states", "method": {"name": "r²SCAN+rVV10, with Löwdin's projections of the states", "program": "our DFT code", "known_error": "In our tests on 61 crystals, our DFT code and VASP agreed within 0.05 eV on a centre and 1 point on a share nine times in ten, but another choice of orbitals often changes a share by 10 to 60% of itself, and typically moves a centre by 0.1 eV, or by 0.3 for an early metal's d and 0.7 for a metal's p."}, "notes": ["Our DFT code projects the states on free atoms' orbitals, made orthogonal by Löwdin's method, and our own script averages over energy, so counts and shares are approximate.", "A shell's centre is the mean energy of the middle 80% of its filled states, over all its element's atoms, and its marks are the means around their 10% and 90% points. Its count includes its share of the bonds, so a formally empty shell has one too.", "Energies are from the Fermi level, and states are counted down to −17 eV. A shell may have gaps between its marks, so its centre is a mean and needn't be a level. Weight in a distant band can pull a mark far out, and the centre too.", "Densities of states are of both spins, and are converged to about 5%, except beside narrow peaks and in dips. Those at the Fermi level are averaged over about 0.1 eV, so beside a steep edge they take in its tail.", "The rest of the states lies in shells that aren't named, such as most elements' outer s, or in no orbital, as between the atoms. Most metals' empty p shells aren't projected on, so their neighbours' counts and shares take in part of that weight.", "The empty d shell of Ca is projected on for the shares, and not for the counts.", "The d shell of Ca is wide enough to take in part of the neighbours' states, so its weight at the Fermi level can be too high.", "These states are calculated without spin–orbit coupling, which would split Bi 6p and In 5p."], "caution": "The crystal's structure or ground state is in some doubt; see the notes after the results.", "structure": {"cell": {"a": 6.653, "b": 11.43, "c": 7.043, "beta": 129.16}, "sites": [["Ca", "2a", 0, 0, 0], ["In", "4e", 0.0479, 0.226, 0.3643], ["In", "4e", 0.4931, 0.677, 0.5538], ["Bi", "4e", 0.3302, 0.523, 0.0778]], "relaxed_in": "r²SCAN+rVV10", "starting_structure": "a calculated one from the Alexandria database"}, "values": {"filled_shells": {"In 5s": {"electrons_per_atom": 1.3, "centre_eV": -5.05, "lower_mark_eV": -7.8, "upper_mark_eV": -1.3}, "In 5p": {"electrons_per_atom": 1.9, "centre_eV": -3.06, "lower_mark_eV": null, "upper_mark_eV": -0.6}, "Bi 6s": {"electrons_per_atom": 1.8, "centre_eV": -10.85, "lower_mark_eV": -12.0, "upper_mark_eV": -5.7}, "Bi 6p": {"electrons_per_atom": 3.4, "centre_eV": -2.55, "lower_mark_eV": -5.8, "upper_mark_eV": -0.7}}, "states_at_the_fermi_level_per_eV_per_atom": 0.34, "mean_states_per_eV_per_atom_in_ranges_from_the_fermi_level": {"−1.5 to 0 eV": 0.48, "−0.3 to 0 eV": 0.39, "0 to 0.3 eV": 0.32, "0 to 1.5 eV": 0.47}, "shares_at_the_fermi_level_percent": {"In 5p": 42, "Bi 6p": 24, "In 5s": 19, "Ca 3d": 9, "Bi 6s": 2, "the rest": 4}, "states_at_the_fermi_level_per_eV_per_atom_of_its_element": {"Ca 3d": 0.21, "In 5s": 0.11, "In 5p": 0.25, "Bi 6s": 0.025, "Bi 6p": 0.29}}, "ground_state": {"method": "r²SCAN+rVV10", "program": "our DFT code", "energy_above_hull_meV_per_atom": 114, "magnetic_order": "none"}, "notes_on_the_results": {"notes": ["Part of In 5p lies far down, among the s bands, which pull its lower mark down to −8.5 eV, so that isn't given as a value.", "Within 1.5 eV of the Fermi level the density of states, per eV and atom and averaged over about 0.1 eV, is highest (0.58) at the lower end of that range. Within 1.5 eV of the Fermi level it is lowest (0.32) at +0.15 eV.", "The remaining notes are on the crystal's structure and ground state.", "The crystal's relaxation moved far from the starting structure."]}, "run_times": {"this_property": ["Our DFT code, r²SCAN+rVV10 single point with density of states, 2 runs (14 atoms, 126 k-points, 792-point k-mesh for the density of states): 51 s to 2.0 min each on 16 vCPUs.", "Of these, the runs added for the analysis of the shells (methods run: r²SCAN+rVV10) used 32 vCPU-minutes.", "Of these, the runs added for the analysis of the Fermi level (methods run: r²SCAN+rVV10) used 14 vCPU-minutes.", "A calculation may also rest on runs that weren't added for it."]}}